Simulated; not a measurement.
{"title": "GaCl₃(g) → GaCl₂* + Cl*, at an adatom and the nearest rest atom (bare In and bare N) on InN(000-1)-2×2 with In adatoms", "sort": "dissociative adsorption", "process": "epitaxy on InN from the vapour, or its doping, pretreatment or contamination", "equation": "GaCl₃(g) → GaCl₂* + Cl*", "surface": "InN(000-1)-2×2 with In adatoms: the face that ends in N, with one adatom over a hollow and one rest atom in each 2×2 unit. It is clean. The site is an adatom and the nearest rest atom (In and N), which are bare. In the equation, * marks a group on the surface.", "molecules": ["gallium trichloride"], "series": [{"series": "dissociative adsorption, as the crystal changes (reaction: GaCl₃(g) → GaCl₂* + Cl*; face: (000-1)-2×2 with metal adatoms; cover of the other sites: none; site: an adatom and the nearest rest atom)", "what_changes": "the crystal", "here": "InN, at an adatom and the nearest rest atom (bare In and bare N)"}, {"series": "dissociative adsorption, as the reaction changes (crystal: InN; face: (000-1)-2×2 with metal adatoms; cover of the other sites: none; at an adatom and the nearest rest atom (bare In and bare N))", "what_changes": "the reaction", "here": "GaCl₃(g) → GaCl₂* + Cl*"}, {"series": "dissociative adsorption, as the face changes (reaction: GaCl₃(g) → GaCl₂* + Cl*; crystal: InN; cover of the other sites: none)", "what_changes": "the face", "here": "(000-1)-2×2 with metal adatoms, at an adatom and the nearest rest atom (bare In and bare N)"}], "method": {"slab": "The slab has 8 atomic layers, and was built at the bulk's r²SCAN+rVV10 lattice constants. Its lowest two layers are held, as is the underside's ending of H on three dangling bonds in four and NH₃ on the fourth. The top's reconstruction and cover were chosen, and weren't tested against others. For this record DFT relaxed all but the 45 held atoms of the slab's 120 (In₅₁N₅₁H₁₈), in a periodic cell of 12.25 by 12.25 Å at 120° (1.30 nm²) that is 30 Å high.", "dft": "Plane-wave PAW DFT in our DFT code, with a cutoff of 510 eV (around which the plane waves fade out), a 2×2 mesh of k-points shifted from Γ by 0.5 and 0.5 of a step, Gaussian smearing of 0.02 eV and a dipole correction. Each gas is one molecule in a box, at the same cutoff. Structures were converged on r²SCAN+rVV10's own forces, to 0.03 eV/Å unless a doubt says otherwise, by our optimiser, in which a learned potential only chooses the next point. Each energy is then a single point with a search for lower electronic states, magnetic ones included. The values in HSE06-D3(BJ), rev-vdW-DF2 and RPBE are such single points on r²SCAN+rVV10's structures, and not those methods' own minima or saddles. RPBE has no dispersion term, so can put a state that dispersion binds, as it does a large adsorbed molecule, far too high.", "search": "Paths were searched with the potential PET-MAD (PET-MAD-S 1.6, learned from r²SCAN without spin), with D3(BJ) added. From 2 choices of reacting atoms it relaxed 97 poses with the bonds half made, tried to climb from 4 of them to saddles, and drove the bonds from 10 other starts, and found 11 paths, repeats included. The choices were of these sorts: GaCl₂ goes to the In adatom and Cl to the N rest atom; GaCl₂ goes to the N rest atom and Cl to the In adatom. 2 of the lowest paths were then tried in DFT. The record gives one that runs downhill from the gas if there is one, and otherwise the lowest, preferring those without side reactions. A lower path, or another reaction altogether, may exist. Any barrier between the gas and the path's start wasn't searched for in DFT.", "zero_point_terms": "They are harmonic, from the vibrations of 12 atoms at and around the reacting bonds, with all the others held. Each is for r²SCAN+rVV10's own states, and needn't suit a method whose value is between others.", "warnings": "The optimiser's points go through the program's interface for dynamics, which can warn of a trajectory's energy whenever the search jumps to an unrelated structure. A real change of electronic state at a given structure shows against its single point, and is then listed as a doubt."}, "known_errors": ["This sort of step missed our check against measurements. Against 3 measured activation energies of hydrides' and HCl's sticking on Si(001) and Ge(001), with zero-point terms added and the lowest of our mechanisms for each, r²SCAN+rVV10 was off by 0.33 eV on average (98% of their mean size), and too low in each. On the same structures the error was 0.26 eV (77%) in HSE06-D3(BJ), 0.21 eV (62%) in rev-vdW-DF2, 0.19 eV (57%) in RPBE. An apparent activation energy of sticking is only a rough measure of the saddle's energy from the gas.", "In 94 random steps of this kind, a second search with two to four times the tries found a path more than 0.1 eV lower, or one with no barrier, in 6, where barriers averaged 1.0 eV. Six slower ones hadn't ended, and neither search can find a mechanism that wasn't among its routes.", "On our structures, mostly of non-metals, VASP's single points repeated 133 of r²SCAN+rVV10's barriers to 0.008 eV on average (1% of their mean size), and 159 reaction energies to 0.012 eV (1%). A finer k-mesh moved such values by under 0.01 eV on average (under 1%), and by 0.17 eV at most.", "Energies are electronic ones, extrapolated to no smearing, with no zero-point, thermal or entropy terms and no spin–orbit coupling. They hold for this slab and coverage, and the slab's size wasn't varied for this case."], "doubts": ["Some of these results are doubtful; see the notes after them."], "reacting_bonds": {"site_and_mechanism": "GaCl₂ goes to the N rest atom and Cl to the In adatom", "bonds_to_form": ["Ga121–N3", "Cl122–In119"], "bonds_to_break": ["Ga121–Cl122"]}, "outcome": "No saddle was found. The path rose to a shallow minimum 0.50 eV above its start. So as far as it was followed, the step needs only the rise to the path's end.", "values": [{"quantity": "rise with no saddle", "definition": "The energy of the path's end less that of the path's start. r²SCAN+rVV10 found no saddle on the way. The other methods didn't test for one.", "eV": {"r²SCAN+rVV10": 0.5, "HSE06-D3(BJ)": 0.43, "rev-vdW-DF2": 0.43, "RPBE": 0.18}, "agreement": "The slab's 3 methods with dispersion span 0.07 eV, or 14% of r²SCAN+rVV10's value.", "zero_point_term_to_add_eV": {"r²SCAN+rVV10": -0.01}}, {"quantity": "adsorption energy", "definition": "The energy of the path's start less that of the reactants apart. It's negative where the gas binds, before it reacts. Only places near the reacting sites were searched.", "eV": {"r²SCAN+rVV10": -4.32, "HSE06-D3(BJ)": -4.7, "rev-vdW-DF2": -3.71, "RPBE": -2.71}, "agreement": "The slab's 3 methods with dispersion agree on the sign, and span 0.99 eV, or 23% of r²SCAN+rVV10's value. RPBE, without dispersion, has the same sign as r²SCAN+rVV10.", "zero_point_term_to_add_eV": {"r²SCAN+rVV10": 0.03}}, {"quantity": "reaction energy", "definition": "The energy of the path's end less that of the reactants apart. It's negative where the step releases energy. The product is the minimum in which this path ends, and may not be the lowest.", "eV": {"r²SCAN+rVV10": -3.83, "HSE06-D3(BJ)": -4.27, "rev-vdW-DF2": -3.28, "RPBE": -2.53}, "agreement": "The slab's 3 methods with dispersion agree on the sign, and span 0.99 eV, or 26% of r²SCAN+rVV10's value. RPBE, without dispersion, has the same sign as r²SCAN+rVV10.", "zero_point_term_to_add_eV": {"r²SCAN+rVV10": 0.02}}, {"quantity": "reaction energy to the lowest product found", "definition": "The same equation's energy, to the lowest product of a separate search over sites and conformers, which was built by rule and relaxed by DFT. No path to that product was calculated. This case's series take this value. Its route or site, before it relaxed: GaCl₂ goes to the N rest atom and Cl to the In adatom. In it N3 is bonded to Ga121, In15, In13 and In17; In119 is bonded to N10, N6, N7 and Cl122; Ga121 is bonded to N3, N11, Cl124 and Cl123; Cl122 is bonded to In119. It's also held by In118–Cl124 and In120–Cl123.", "eV": {"r²SCAN+rVV10": -4.28, "HSE06-D3(BJ)": -4.78, "rev-vdW-DF2": -3.6, "RPBE": -2.87}, "agreement": "The slab's 3 methods with dispersion agree on the sign, and span 1.18 eV, or 28% of r²SCAN+rVV10's value. RPBE, without dispersion, has the same sign as r²SCAN+rVV10."}], "notes": ["The first path began above the adsorbed complex, and had its top at -0.43 eV from the reactants apart in r²SCAN+rVV10. So the potential also drove the step's bonds from that complex, and DFT tried the lowest of those paths. This record gives the second path. The first's last energy is -1.05 eV."], "states": {"about": "All of these are r²SCAN+rVV10's, unless a key names another method. An atom's number is its place in the cell, and a bonded neighbour is any atom within about 1.3 times the sum of the covalent radii, which at a saddle can be a mere contact. Energies count from the surface before the step, with any arriving gas far away. A slab's gap and edges are those of the whole thin slab at its k-points, surface states and underside included, so they aren't the material's own. Those points omit Γ, so they can overstate even the slab's gap, and serve only to compare states. Where a molecule has no bound empty level, its LUMO is a state of its box. The dipole is the whole cell's, and is positive where its positive end is on top.", "in_order": [{"state": "the surface before the step", "is": "a minimum", "bonded_neighbours_Å": {"N3": "In15 2.07, In17 2.07, In13 2.07", "In119": "N10 2.21, N6 2.21, N7 2.21"}, "bader_charges_e": {"N3": -1.46, "In119": 1.24}, "gap_eV": {"r²SCAN+rVV10": 0.55, "HSE06-D3(BJ)": 0.95}, "band_edges_from_the_vacuum_eV": {"r²SCAN+rVV10": {"highest_filled": -4.68, "lowest_empty": -4.13}, "HSE06-D3(BJ)": {"highest_filled": -4.74, "lowest_empty": -3.79}}, "dipole_e_Å": -0.01}, {"state": "the arriving gas", "is": "a molecule of GaCl₃", "lengths_Å": {"Ga121–Cl122": 2.1}, "bonded_neighbours_Å": {"Ga121": "Cl122 2.10, Cl123 2.10, Cl124 2.10", "Cl122": "Ga121 2.10"}, "bader_charges_e": {"Ga121": 1.61, "Cl122": -0.54}, "homo_lumo_gap_eV": {"r²SCAN+rVV10": 5.66, "HSE06-D3(BJ)": 6.6}}, {"state": "the path's start", "is": "a minimum", "energy_eV": -4.32, "lengths_Å": {"Ga121–N3": 1.85, "Cl122–In119": 2.7, "Ga121–Cl122": 2.29}, "bonded_neighbours_Å": {"N3": "Ga121 1.85, In15 2.19, In13 2.19, In17 2.19", "In119": "N7 2.22, N6 2.22, N10 2.24, Cl122 2.70", "Ga121": "N3 1.85, Cl123 2.29, Cl122 2.29, Cl124 2.29", "Cl122": "Ga121 2.29, In119 2.70"}, "bader_charges_e": {"N3": -1.55, "In119": 1.43, "Ga121": 1.63, "Cl122": -0.6, "sum over the atoms from the gas": -0.18}, "gap_eV": {"r²SCAN+rVV10": 0.68, "HSE06-D3(BJ)": 1.2}, "dipole_e_Å": -0.35, "other_bonds_since_the_reactants": "In118–Cl123 and In120–Cl124 formed"}, {"state": "the path's end", "is": "a minimum", "energy_eV": -3.83, "lengths_Å": {"Ga121–N3": 1.81, "Cl122–In119": 2.35, "Ga121–Cl122": 4.4}, "bonded_neighbours_Å": {"N3": "Ga121 1.81, In15 2.20, In13 2.20, In17 2.22", "In119": "N10 2.24, N6 2.29, N7 2.29, Cl122 2.35", "Ga121": "N3 1.81, Cl124 2.19, Cl123 2.19", "Cl122": "In119 2.35"}, "bader_charges_e": {"N3": -1.53, "In119": 1.55, "Ga121": 1.57, "Cl122": -0.61, "sum over the atoms from the gas": -0.18}, "gap_eV": {"r²SCAN+rVV10": 0.65, "HSE06-D3(BJ)": 1.17}, "dipole_e_Å": -0.58, "other_bonds_since_the_reactants": "In118–Cl123 and In120–Cl124 formed"}]}, "structures": {"about": "Positions in Å of the reacting groups and the atoms that hold them, with the vacuum along +z. The slab is periodic in its plane, so two bonded atoms may be printed a cell apart. The minima and saddles are r²SCAN+rVV10's.", "the path's start": "N3 1.02 1.77 17.78; N6 4.00 3.65 17.75; N7 1.16 5.29 17.75; N10 3.99 6.90 17.82; In13 2.01 0.05 16.86; In15 -0.96 1.77 16.86; In17 2.01 3.49 16.86; In118 -2.99 1.77 18.96; In119 3.02 5.24 18.96; In120 3.02 -1.70 18.96; Ga121 1.02 1.77 19.63; Cl122 2.02 3.49 20.76; Cl123 -0.97 1.77 20.76; Cl124 2.02 0.05 20.76", "the path's end": "N3 1.00 1.73 17.71; N6 3.99 3.66 17.81; N7 1.18 5.29 17.81; N10 3.99 6.91 17.82; In13 2.05 0.02 16.82; In15 -1.01 1.78 16.82; In17 2.04 3.53 16.92; In118 -3.02 1.80 18.95; In119 3.07 5.32 19.09; In120 3.07 -1.72 18.95; Ga121 0.81 1.41 19.48; Cl122 2.80 4.84 21.37; Cl123 -0.84 1.98 20.80; Cl124 2.13 0.26 20.80"}, "notes_on_the_results": {"doubts": ["In the lowest product the surface's own N11–In21 parted too. The equation doesn't show that, and its energy includes it."]}, "run_times": ["relaxations with the learned potential PET-MAD and D3(BJ) (120 atoms): 22 s on 8 vCPUs (Intel Xeon).", "search for the step's paths with the learned potential PET-MAD and D3(BJ) (124 atoms): 1,934 s on 16 vCPUs (AMD EPYC).", "r²SCAN+rVV10 relaxation in our DFT code, with the learned potential PET-MAD choosing the steps, 5 runs (120 to 124 atoms): 59 to 296 s each on 16 vCPUs (AMD EPYC, Intel Xeon).", "r²SCAN+rVV10 single point in our DFT code, with a search for lower electronic states, 13 runs (120 to 124 atoms): 212 to 814 s each on 16 vCPUs (AMD EPYC, AMD EPYC 9755, Intel Xeon, Intel Xeon Platinum 8488C).", "r²SCAN+rVV10 relaxation of a molecule in our DFT code, with the learned potential PET-MAD choosing the steps (4 atoms): 15 s on 8 vCPUs (AMD EPYC).", "r²SCAN+rVV10 single point of a molecule in our DFT code, with a search for lower electronic states (4 atoms): 17 s on 8 vCPUs (AMD EPYC).", "r²SCAN+rVV10 search for saddles and their ends in our DFT code, with the learned potential PET-MAD choosing the steps, 3 runs (124 atoms): 2,428 to 3,578 s each on 16 vCPUs (AMD EPYC, AMD EPYC 9755, Intel Xeon).", "search for the lowest product with the learned potential PET-MAD and D3(BJ) (124 atoms): 291 s on 16 vCPUs (AMD EPYC).", "rev-vdW-DF2 single point in our DFT code, with a search for lower electronic states, 2 runs (120 to 124 atoms): 147 to 335 s each on 16 vCPUs (AMD EPYC, Intel Xeon).", "RPBE single point in our DFT code, with a search for lower electronic states, 2 runs (120 to 124 atoms): 125 to 160 s each on 16 vCPUs (AMD EPYC).", "HSE06-D3(BJ) single point in our DFT code, with a search for lower electronic states (124 atoms): 38 s on one H100.", "rev-vdW-DF2 single point of a molecule in our DFT code, with a search for lower electronic states (4 atoms): 13 s on 8 vCPUs (AMD EPYC).", "RPBE single point of a molecule in our DFT code, with a search for lower electronic states (4 atoms): 8 s on 8 vCPUs (AMD EPYC).", "HSE06-D3(BJ) single point of a molecule in our DFT code, with a search for lower electronic states (4 atoms): 15 s on 8 vCPUs (AMD EPYC).", "HSE06-D3(BJ) single point in our DFT code, with a search for lower electronic states (120 atoms): 27 s on one H200.", "rev-vdW-DF2 single points on 3 structures in our DFT code, with a search for lower electronic states (124 atoms): 918 s on 16 vCPUs (Intel Xeon).", "RPBE single points on 3 structures in our DFT code, with a search for lower electronic states (124 atoms): 570 s on 16 vCPUs (AMD EPYC).", "HSE06-D3(BJ) single points on 3 structures in our DFT code, with a search for lower electronic states (124 atoms): 86 s on one H100.", "r²SCAN+rVV10 force constants by finite differences in our DFT code, 6 runs (120 to 124 atoms): 658 to 7,307 s each on 16 vCPUs (AMD EPYC, AMD EPYC 9755, Intel Xeon, Intel Xeon Platinum 8488C).", "r²SCAN+rVV10 force constants by finite differences in our DFT code (4 atoms): 50 s on 8 vCPUs (AMD EPYC).", "search for paths from the adsorbed complex with the learned potential PET-MAD and D3(BJ) (124 atoms): 1,624 s on 8 vCPUs (AMD EPYC).", "rev-vdW-DF2 single points on 2 structures in our DFT code, with a search for lower electronic states (124 atoms): 794 s on 16 vCPUs (AMD EPYC 9755).", "RPBE single points on 2 structures in our DFT code, with a search for lower electronic states (124 atoms): 742 s on 16 vCPUs (AMD EPYC 9755).", "HSE06-D3(BJ) single points on 2 structures in our DFT code, with a search for lower electronic states (124 atoms): 60 s on one H100."]}